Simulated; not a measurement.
{"formula": "Rb2YIO6", "space_group": "R-3m", "property": "refractive index and optical absorption", "method": {"name": "r²SCAN by independent particles, moved to HSE06's gap, without excitons, local fields, phonons or spin–orbit coupling", "program": "dft", "known_error": "In our tests on 54 crystals with direct gaps over 1.2 eV, it missed the refractive index measured below the gap by 3% on average, while Abbe numbers were about a quarter too high, and absorption near the edge was often only half the measured."}, "notes": ["If p, d or f levels of I form a band edge, spin–orbit coupling mixes them, which can brighten a weak or forbidden transition, though not one that parity forbids.", "The onsets share the error of HSE06's gap. In our tests on 150 semiconductors to which it gave 1 to 4 eV, HSE06 missed the measured gap by 0.3 eV on average, and was up to about 1 eV too narrow in ionic ones.", "The remaining notes are on the crystal's structure and ground state.", "The gap in r²SCAN is typically 20 to 30% too narrow, by our tests."], "caution": "The crystal's structure or ground state is in some doubt; see the notes after the results.", "values": {"refractive_index_at_long_wavelengths": 1.77, "electronic_permittivity": 3.14, "refractive_index_at_589_nm": 1.8, "refractive_index_at_589_nm_by_polarisation": {"across c": 1.78, "along c": 1.82}, "birefringence_at_long_wavelengths": 0.034, "birefringence_at_589_nm": 0.037, "abbe_number": 44, "onset_of_direct_absorption_at_1_per_μm_eV": 4.63, "onset_above_band_gap_eV": 0.68, "onset_of_direct_absorption_at_10_per_μm_eV": 4.99, "direct_absorption_at_589_nm_per_μm": 0, "efficiency_of_an_ideal_solar_cell_0.5_μm_thick_by_direct_absorption_percent": 0.0}, "structure": {"cell": {"a": 6.14, "c": 29.706}, "sites": [["Rb", "6c", 0, 0, 0.1326], ["Rb", "6c", 0, 0, 0.2704], ["Y", "6c", 0, 0, 0.4002], ["I", "3a", 0, 0, 0], ["I", "3b", 0, 0, 0.5], ["O", "18h", 0.1402, 0.8598, 0.4609], ["O", "18h", 0.1455, 0.8545, 0.0362]], "relaxed_in": "r²SCAN", "starting_structure": "a calculated one from the Alexandria database"}, "ground_state": {"method": "r²SCAN", "program": "dft", "energy_above_hull_meV_per_atom": 27, "magnetic_order": "none"}, "notes_on_the_results": {"notes": ["Every transition is moved up by 1.16 eV, which makes the least direct gap 3.96 eV, as in HSE06. That is also its band gap.", "The transition across r²SCAN's least direct gap, at Γ, is forbidden or nearly so: its Kane energy 2|p|²/m is under 0.01 eV. The first transition at that point whose mean Kane energy is 1 eV or more lies 1.58 eV higher.", "Direct absorption that is under 1 per μm, but can still matter in a thick piece, begins at the least direct gap of 3.96 eV.", "The polarisations' onsets lie close together: their spread, from where one reaches 1 per μm to where all do, is 0.05 eV.", "Up to 11 eV, the mean ε₂, smoothed by 0.1 eV, has 5 peaks, of which the lowest in energy and the most prominent are 0.58 at 5.0 eV, 1.6 at 6.2 eV, 3.3 at 8.9 eV and 9.6 at 10.8 eV.", "The remaining notes are on the crystal's structure and ground state.", "The crystal lies 27 meV per atom above another structure of this formula, one from our own calculations in space group Fm-3m."]}, "run_times": {"this_property": ["HSE06 single point (20 atoms, 32 k-points): 16 s on 16 vCPUs (Intel Xeon).", "r²SCAN single point with independent-particle optics (20 atoms, 64 k-points, 159 bands, k·p interpolation between the k-points): 51 s on 4 vCPUs (Intel Xeon).", "r²SCAN single point with independent-particle optics (20 atoms, 64 k-points, 1 k-point for the optics, 44 empty bands): 22 s on 4 vCPUs (Intel Xeon).", "Together these used 9.1 vCPU-minutes."]}}